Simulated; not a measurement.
{"title": "First ligand exchange, on hydroxylated bixbyite In₂O₃(111), with 3.4 bridging OH per nm²: SiH₃(NiPr₂) binds at O–H and loses NiPr₂ as HNiPr₂", "sort": "first ligand exchange", "process": "Steps of this sort occur in a precursor's half-cycle of atomic layer deposition. These molecules and this surface are one of many combinations that were calculated for comparison, and need not be a working process.", "equation": "O–H* + SiH₃(NiPr₂) → O–SiH₃* + HNiPr₂", "notation": "A star marks what is bound to the surface. NiPr₂ is diisopropylamido.", "surface": "hydroxylated bixbyite In₂O₃(111), with 3.4 bridging OH per nm²", "molecules": ["SiH₃(NiPr₂), (diisopropylamino)silane (DIPAS)", "HNiPr₂, diisopropylamine"], "series": [{"series": "on several surfaces: SiH₃(NiPr₂) binds at X–H and loses NiPr₂ as HNiPr₂", "what_changes": "the surface", "here": "hydroxylated bixbyite In₂O₃(111), with 3.4 bridging OH per nm²"}], "method": {"slab": "The slab was cut from the bulk crystal, with 3 trilayers, of which the lowest is held. Water was split on it, at places that were sought with the learned potential PET-MAD and ranked in r²SCAN+rVV10. Its back has the same ending, which is held too. The cell has r²SCAN+rVV10's own lattice constants. For this record DFT relaxed all but the 49 held atoms of the slab's 138 (In₄₈H₁₂O₇₈), in a periodic cell of 14.32 by 14.32 Å at 120° (1.78 nm²) that is 27.5 Å high.", "dft": "Plane-wave PAW DFT in our DFT code, with a cutoff of 540 eV (around which the plane waves fade out), the Γ point alone, Gaussian smearing of 0.01 eV and a dipole correction. Each gas is one molecule in a box, at the same cutoff. Structures were converged on r²SCAN+rVV10's own forces, to 0.03 eV/Å unless a doubt says otherwise, by our optimiser, in which a learned potential only chooses the next point. Each energy is then a single point with a search for lower electronic states, magnetic ones included. The values in HSE06-D3(BJ), rev-vdW-DF2, RPBE and ωB97M-V are such single points on r²SCAN+rVV10's structures, and not those methods' own minima or saddles. RPBE has no dispersion term, so can put a state that dispersion binds, as it does a large adsorbed molecule, far too high.", "search": "Paths were searched with the potential PET-MAD (PET-MAD-S 1.6, learned from r²SCAN without spin), with D3(BJ) added. From 9 choices of reacting atoms it relaxed 224 poses with the bonds half made, tried to climb from 33 of them to saddles, and drove the bonds from 20 other starts, and found 24 paths, repeats included. The choices were of these sorts: at an OH bonded to two In, with that group's own hydrogen; at an OH bonded to three In, with that group's own hydrogen; at an OH bonded to three In, with the proton of a neighbour, an OH bonded to three In; at an OH bonded to three In, with the proton of a neighbour, an OH bonded to two In; at an OH bonded to two In, with the proton of a neighbour, an OH bonded to three In; at an O atom bonded to three In, with the proton of a neighbour, an OH bonded to two In. A second learned potential made 182 further searches for saddles and relaxed 200 poses of the adsorbed gas. 3 of the lowest paths were then tried in DFT. Each saddle has a negative curvature in DFT, and was followed down on both sides. A lower path, or another reaction altogether, may exist. Any barrier between the gas and the path's start wasn't searched for in DFT.", "warnings": "The optimiser's points go through the program's interface for dynamics, which can warn of a trajectory's energy whenever the search jumps to an unrelated structure. A real change of electronic state at a given structure shows against its single point, and is then listed as a doubt."}, "known_errors": ["This sort of step missed our check against measurements. Against 4 measured apparent activation energies, of silanes with silica's OH and of water with Al–CH₃, with zero-point terms added, r²SCAN+rVV10 was off by 0.27 eV on average (31% of their mean size), and too low in 2. On the same structures the error was 0.26 eV (30%) in HSE06-D3(BJ), 0.28 eV (33%) in rev-vdW-DF2, 0.48 eV (56%) in RPBE. Of 5 differences over 0.3 eV between those cases, r²SCAN+rVV10 had the right sign in 3, and was off by 0.45 eV (55%) on average. One reference was measured in supercritical CO₂, and one is our slope through two measured rates. No barrier of a metal precursor, or on a nitride, was checked. As a rough test of energies, one molecule's ligand exchanges in r²SCAN+rVV10 released this share of a whole cycle's measured heat, which includes the film's condensation: 72% for Al₂O₃.", "In 97 random steps of this kind, searched with one potential, a second search with twice the tries found a path more than 0.1 eV lower, or one with no barrier, in 16, where barriers averaged 0.9 eV. Three slower ones hadn't ended, and neither search can find a mechanism that wasn't among its routes.", "On our structures, mostly of non-metals, VASP's single points repeated 133 of r²SCAN+rVV10's barriers to 0.008 eV on average (1% of their mean size), and 159 reaction energies to 0.012 eV (1%). A finer k-mesh moved such values by under 0.01 eV on average (under 1%), and by 0.17 eV at most.", "Energies are electronic ones, extrapolated to no smearing, with no zero-point, thermal or entropy terms and no spin–orbit coupling. They hold for this slab and coverage, and the slab's size wasn't varied for this case."], "doubts": ["Some of these results are doubtful; see the notes after them."], "reacting_bonds": {"site_and_mechanism": "at an OH bonded to two In, with the proton of a neighbour, an OH bonded to three In", "bonds_to_form": ["H134–N146", "Si139–O130"], "bonds_to_break": ["O128–H134"], "bonds_free_to_break_or_stay": ["Si139–N146"]}, "outcome": "Two saddles were found on the path. The path's largest rise is from the path's end to the products apart.", "values": [{"quantity": "barrier", "definition": "The energy of saddle 1 less that of the adsorbed complex. It's the path's largest rise from a minimum to a later saddle. The path itself starts 0.22 eV above the latter, and no barrier between those two was calculated.", "eV": null}, {"quantity": "saddle's energy from the gas", "definition": "The energy of saddle 1 less that of the reactants apart. It's negative where the saddle lies below the gas's level.", "eV": null}, {"quantity": "reverse barrier", "definition": "The energy of saddle 1 less that of the path's end. It's the largest such rise on the way back from the path's end.", "eV": null}, {"quantity": "largest rise", "definition": "Each method's own largest rise from one state to a later one, between the reactants and the products, among the states that it calculated. In r²SCAN+rVV10 it's from the path's end to the products apart.", "eV": null}, {"quantity": "adsorption energy", "definition": "The energy of intermediate 1 less that of the reactants apart. It's negative where the gas binds. In that state O130–Si139 formed already, though none of the step's bonds has parted. The value includes a change of the surface's own, in which In115–O130 parted. Only places near the reacting sites were searched.", "eV": {"r²SCAN+rVV10": -0.95, "HSE06-D3(BJ)": -1.1, "rev-vdW-DF2": -0.7, "RPBE": 0.71, "ωB97M-V": -0.86}, "agreement": "The slab's 4 methods with dispersion agree on the sign, and span 0.40 eV, or 42% of r²SCAN+rVV10's value. RPBE, without dispersion, has the opposite sign to r²SCAN+rVV10."}, {"quantity": "reaction energy", "definition": "The energy of the products apart less that of the reactants apart. It's negative where the step releases energy. The surface after was relaxed from this path's end, and may not be in its lowest form.", "eV": {"r²SCAN+rVV10": -0.01, "HSE06-D3(BJ)": -0.07, "rev-vdW-DF2": 0.0, "RPBE": 0.14, "ωB97M-V": 0.1}, "agreement": "The slab's 4 methods with dispersion disagree on the sign, and span 0.17 eV."}, {"quantity": "reaction energy to the lowest product found", "definition": "The same equation's energy, to the lowest product of a separate search over sites and conformers, which a learned potential proposed and DFT relaxed. No path to that product was calculated. This case's series take this value. Its route or site, before it relaxed: at an OH bonded to two In, with that group's own hydrogen. In it O130 is bonded to Si139, In115 and In109; Si139 is bonded to H140, H141, H142 and O130.", "eV": {"r²SCAN+rVV10": -0.96, "HSE06-D3(BJ)": -0.99, "rev-vdW-DF2": -0.82, "RPBE": -0.66, "ωB97M-V": -0.92}, "agreement": "The slab's 4 methods with dispersion agree on the sign, and span 0.17 eV, or 18% of r²SCAN+rVV10's value. RPBE, without dispersion, has the same sign as r²SCAN+rVV10."}, {"quantity": "reaction energy before anything leaves", "definition": "The energy of the path's end less that of the reactants apart.", "eV": {"r²SCAN+rVV10": -1.28, "HSE06-D3(BJ)": -1.39, "rev-vdW-DF2": -1.09, "RPBE": 0.21, "ωB97M-V": -1.21}, "agreement": "The slab's 4 methods with dispersion agree on the sign, and span 0.30 eV, or 23% of r²SCAN+rVV10's value. RPBE, without dispersion, has the opposite sign to r²SCAN+rVV10."}, {"quantity": "desorption energy of what leaves", "definition": "The energy of the products apart less that of the path's end. It includes the surface's relaxation afterwards, and no barrier to it was searched for.", "eV": {"r²SCAN+rVV10": 1.27, "HSE06-D3(BJ)": 1.32, "rev-vdW-DF2": 1.09, "RPBE": -0.07, "ωB97M-V": 1.31}, "agreement": "The slab's 4 methods with dispersion agree on the sign, and span 0.23 eV, or 18% of r²SCAN+rVV10's value. RPBE, without dispersion, has the opposite sign to r²SCAN+rVV10."}], "notes": ["The first search's path had its top at -0.47 eV from the reactants apart in r²SCAN+rVV10, and a saddle at which none of the step's bonds was clearly changing. So the search was repeated from another seed. That gave a path whose saddles and end reach -0.47 eV, and whose last energy, with any further reactions, is -0.01 eV. It was less sound or not clearly better, so this record gives the first. The first's last energy is -0.01 eV.", "No rate is given, since the barrier or the vibrations that were calculated don't support one."], "states": {"about": "All of these are r²SCAN+rVV10's, unless a key names another method. An atom's number is its place in the cell, and a bonded neighbour is any atom within about 1.3 times the sum of the covalent radii, which at a saddle can be a mere contact. Energies count from the surface before the step, with any arriving gas far away. An imaginary wavenumber is from DFT's curvature along a direction that the optimiser's model gave, so its size is a lower limit. Stiff vibrations are the harmonic ones above 1300 cm⁻¹, of the atoms around the reacting bonds alone. A slab's gap and edges are those of the whole thin slab at its k-points, surface states and underside included, so they aren't the material's own. Where a molecule has no bound empty level, its LUMO is a state of its box. The dipole is the whole cell's, and is positive where its positive end is on top.", "in_order": [{"state": "the surface before the step", "is": "a minimum", "lengths_Å": {"O128–H134": 0.96}, "stiff_vibrations_per_cm": [3813, 3833], "bonded_neighbours_Å": {"O128": "H134 0.96, In108 2.28, In115 2.31, In105 2.43", "O130": "H138 0.96, In115 2.25, In109 2.29", "H134": "O128 0.96"}, "bader_charges_e": {"O128": -1.26, "O130": -1.25, "H134": 0.57}, "gap_eV": {"r²SCAN+rVV10": 1.77, "HSE06-D3(BJ)": 2.74}, "band_edges_from_the_vacuum_eV": {"r²SCAN+rVV10": {"highest_filled": -5.77, "lowest_empty": -4.0}, "HSE06-D3(BJ)": {"highest_filled": -6.43, "lowest_empty": -3.69}}, "dipole_e_Å": 0.02}, {"state": "the arriving gas", "is": "a molecule of SiC₆H₁₇N", "lengths_Å": {"Si139–N146": 1.72}, "stiff_vibrations_per_cm": [1375, 1408, 2146, 2210, 2216, 3000, 3030], "bonded_neighbours_Å": {"Si139": "H141 1.48, H142 1.48, H140 1.49, N146 1.72", "N146": "C144 1.47, C147 1.47, Si139 1.72"}, "bader_charges_e": {"Si139": 2.9, "N146": -1.54}, "homo_lumo_gap_eV": {"r²SCAN+rVV10": 4.97, "HSE06-D3(BJ)": 5.33}}, {"state": "the adsorbed complex", "is": "a minimum off the path, the lowest that was found with the gas whole, which may lie at another site", "energy_eV": -0.84, "lengths_Å": {"Si139–N146": 1.73, "N146–H135": 1.91, "H151–In106": 2.93}, "bonded_neighbours_Å": {"In106": "O126 2.13, O118 2.14, O82 2.20, O98 2.24, O91 2.25, O129 2.41", "H135": "O129 0.99", "Si139": "H141 1.48, H142 1.49, H140 1.49, N146 1.73", "N146": "C147 1.48, C144 1.50, Si139 1.73", "H151": "C143 1.09"}, "bader_charges_e": {"In106": 1.94, "H135": 0.6, "Si139": 2.9, "N146": -1.53, "H151": 0.02, "sum over the atoms from the gas": 0.05}, "gap_eV": {"r²SCAN+rVV10": 1.78, "HSE06-D3(BJ)": 2.75}, "dipole_e_Å": 0.26}, {"state": "the path's start", "is": "a minimum", "energy_eV": -0.62, "lengths_Å": {"H134–N146": 2.28, "Si139–O130": 3.52, "O128–H134": 0.97, "Si139–N146": 1.73}}, {"state": "saddle 1", "is": "a saddle", "energy_eV": -0.47, "lengths_Å": {"H134–N146": 2.0, "Si139–O130": 2.49, "O128–H134": 0.99, "Si139–N146": 1.77}, "angles_deg": {"O128–H134–N146": 162, "Si139–N146–H134": 83, "N146–Si139–O130": 162}, "imaginary_wavenumber_per_cm": 55, "bonded_neighbours_Å": {"O128": "H134 0.99, In108 2.24, In115 2.33, In105 2.36", "O130": "H138 0.97, In109 2.16", "H134": "O128 0.99", "Si139": "H141 1.48, H140 1.49, H142 1.49, N146 1.77", "N146": "C144 1.47, C147 1.48, Si139 1.77"}, "bader_charges_e": {"O128": -1.29, "O130": -1.24, "H134": 0.59, "Si139": 2.89, "N146": -1.48}, "gap_eV": {"r²SCAN+rVV10": 1.42, "HSE06-D3(BJ)": 2.33}, "dipole_e_Å": 0.06, "other_bonds_since_the_reactants": "In115–O130 parted"}, {"state": "intermediate 1", "is": "a minimum", "energy_eV": -0.95, "lengths_Å": {"H134–N146": 1.64, "Si139–O130": 1.85, "O128–H134": 1.05, "Si139–N146": 1.89}, "bonded_neighbours_Å": {"O128": "H134 1.05, In108 2.25, In115 2.25, In105 2.33", "O130": "H138 0.96, Si139 1.85, In109 2.20", "H134": "O128 1.05", "Si139": "H140 1.49, H141 1.50, H142 1.52, O130 1.85, N146 1.89", "N146": "C144 1.48, C147 1.49, Si139 1.89"}, "bader_charges_e": {"O128": -1.3, "O130": -1.36, "H134": 0.6, "Si139": 2.96, "N146": -1.36}, "gap_eV": {"r²SCAN+rVV10": 1.21, "HSE06-D3(BJ)": 2.04}, "dipole_e_Å": -0.04, "other_bonds_since_the_reactants": "In115–H142 formed, and In115–O130 parted"}, {"state": "saddle 2", "is": "a saddle", "energy_eV": -0.94, "lengths_Å": {"H134–N146": 1.44, "Si139–O130": 1.84, "O128–H134": 1.14, "Si139–N146": 1.93}, "angles_deg": {"O128–H134–N146": 170, "Si139–N146–H134": 101, "N146–Si139–O130": 168}, "imaginary_wavenumber_per_cm": 357, "bonded_neighbours_Å": {"O128": "H134 1.14, In115 2.23, In108 2.24, In105 2.32", "O130": "H138 0.96, Si139 1.84, In109 2.21", "H134": "O128 1.14", "Si139": "H140 1.48, H141 1.50, H142 1.51, O130 1.84, N146 1.93", "N146": "C144 1.49, C147 1.50, Si139 1.93"}, "bader_charges_e": {"O128": -1.28, "O130": -1.37, "H134": 0.57, "Si139": 2.96, "N146": -1.33}, "gap_eV": {"r²SCAN+rVV10": 1.54, "HSE06-D3(BJ)": 2.38}, "dipole_e_Å": 0.07, "other_bonds_since_the_reactants": "In115–H142 formed, and In115–O130 parted"}, {"state": "the path's end", "is": "a minimum", "energy_eV": -1.28, "lengths_Å": {"H134–N146": 1.04, "Si139–O130": 1.77, "O128–H134": 1.82, "Si139–N146": 2.08}, "bonded_neighbours_Å": {"O128": "In108 2.16, In115 2.17, In105 2.24", "O130": "H138 0.96, Si139 1.77, In109 2.24", "H134": "N146 1.04", "Si139": "H140 1.48, H141 1.49, H142 1.50, O130 1.77, N146 2.08", "N146": "H134 1.04, C144 1.50, C147 1.51, Si139 2.08"}, "bader_charges_e": {"O128": -1.27, "O130": -1.4, "H134": 0.46, "Si139": 2.95, "N146": -1.21}, "gap_eV": {"r²SCAN+rVV10": 1.79, "HSE06-D3(BJ)": 2.76}, "dipole_e_Å": 0.41, "other_bonds_since_the_reactants": "In115–O130 parted"}, {"state": "the surface after the step", "is": "a minimum", "lengths_Å": {"Si139–O130": 1.65}, "stiff_vibrations_per_cm": [2168, 2195, 2248, 2994], "bonded_neighbours_Å": {"O128": "In115 2.12, In108 2.13, In105 2.20", "O130": "H138 1.00, Si139 1.65, In109 2.40", "Si139": "H140 1.48, H141 1.49, H142 1.49, O130 1.65"}, "bader_charges_e": {"O128": -1.25, "O130": -1.49, "Si139": 2.94}, "gap_eV": {"r²SCAN+rVV10": 1.71, "HSE06-D3(BJ)": 2.69}, "band_edges_from_the_vacuum_eV": {"r²SCAN+rVV10": {"highest_filled": -5.92, "lowest_empty": -4.21}, "HSE06-D3(BJ)": {"highest_filled": -6.6, "lowest_empty": -3.91}}, "dipole_e_Å": -0.23, "other_bonds_since_the_reactants": "In115–O130 parted"}, {"state": "the leaving gas", "is": "a molecule of C₆H₁₅N", "lengths_Å": {"H134–N146": 1.02}, "stiff_vibrations_per_cm": [1308, 1337, 1346, 1493, 2902, 3013, 3470], "bonded_neighbours_Å": {"H134": "N146 1.02", "N146": "H134 1.02, C144 1.46, C147 1.46"}, "bader_charges_e": {"H134": 0.33, "N146": -1.04}, "homo_lumo_gap_eV": {"r²SCAN+rVV10": 5.03, "HSE06-D3(BJ)": 5.45}}]}, "structures": {"about": "Positions in Å of the reacting groups and the atoms that hold them, with the vacuum along +z. The slab is periodic in its plane, so two bonded atoms may be printed a cell apart. The minima and saddles are r²SCAN+rVV10's.", "the path's start": "In105 5.36 9.42 14.12; In108 7.15 12.40 14.22; In109 0.16 12.41 14.32; In115 3.67 12.58 14.48; O128 5.48 11.48 15.43; O130 1.89 11.90 15.69; H134 5.59 11.41 16.40; H138 1.82 12.21 16.60; Si139 3.87 11.36 18.55; H140 3.13 11.34 19.85; H141 3.47 10.16 17.78; H142 3.50 12.61 17.85; C143 7.60 12.86 18.45; C144 6.21 12.70 19.05; C145 6.23 12.95 20.55; N146 5.60 11.40 18.67; C147 6.33 10.20 19.14; C148 5.57 9.41 20.20; C149 6.70 9.31 17.95; H150 8.32 12.17 18.90; H151 7.58 12.67 17.37; H152 7.98 13.87 18.61; H153 5.57 13.47 18.59; H154 6.86 12.22 21.06; H155 5.22 12.88 20.97; H156 6.62 13.94 20.78; H157 7.26 10.55 19.60; H158 4.65 8.97 19.78; H159 5.30 10.03 21.05; H160 6.18 8.58 20.56; H161 7.29 9.87 17.22; H162 7.28 8.44 18.27; H163 5.81 8.94 17.43", "saddle 1": "In105 5.36 9.43 14.13; In108 7.17 12.39 14.22; In109 0.11 12.41 14.33; In115 3.73 12.62 14.42; O128 5.51 11.44 15.36; O130 1.50 12.14 15.96; H134 5.50 11.31 16.34; H138 1.31 12.92 16.50; Si139 3.30 11.46 17.54; H140 2.23 11.65 18.55; H141 3.09 10.25 16.71; H142 3.63 12.76 16.88; C143 7.08 12.32 18.57; C144 5.57 12.37 18.82; C145 5.26 12.60 20.30; N146 4.90 11.19 18.24; C147 5.21 9.90 18.90; C148 4.05 9.36 19.74; C149 5.66 8.86 17.88; H150 7.55 11.48 19.09; H151 7.28 12.22 17.50; H152 7.56 13.24 18.94; H153 5.18 13.23 18.26; H154 5.64 11.80 20.92; H155 4.18 12.67 20.46; H156 5.71 13.53 20.64; H157 6.05 10.08 19.58; H158 3.20 9.10 19.11; H159 3.71 10.10 20.47; H160 4.35 8.46 20.27; H161 6.53 9.21 17.31; H162 5.94 7.93 18.36; H163 4.87 8.64 17.16", "saddle 2": "In105 5.36 9.47 14.15; In108 7.16 12.38 14.27; In109 0.03 12.45 14.32; In115 3.86 12.63 14.30; O128 5.44 11.45 15.35; O130 0.84 11.85 16.29; H134 5.01 11.35 16.40; H138 0.10 11.57 16.82; Si139 2.47 11.44 17.03; H140 1.85 11.55 18.38; H141 2.55 10.08 16.40; H142 2.95 12.61 16.19; C143 6.28 12.78 18.26; C144 4.75 12.69 18.19; C145 4.16 13.06 19.55; N146 4.30 11.37 17.65; C147 4.69 10.22 18.52; C148 3.56 9.66 19.39; C149 5.30 9.11 17.68; H150 6.69 12.20 19.08; H151 6.73 12.43 17.33; H152 6.57 13.82 18.44; H153 4.41 13.43 17.46; H154 4.48 12.36 20.32; H155 3.07 13.07 19.53; H156 4.49 14.06 19.84; H157 5.46 10.58 19.21; H158 2.79 9.19 18.78; H159 3.09 10.42 20.01; H160 3.97 8.89 20.05; H161 6.19 9.45 17.14; H162 5.60 8.27 18.32; H163 4.59 8.73 16.95", "the path's end": "In105 5.37 9.51 14.17; In108 7.14 12.36 14.26; In109 0.01 12.46 14.30; In115 3.89 12.61 14.31; O128 5.45 11.45 15.28; O130 0.69 11.86 16.35; H134 4.70 11.17 16.92; H138 -0.11 11.51 16.76; Si139 2.24 11.43 17.09; H140 1.75 11.59 18.47; H141 2.37 10.05 16.54; H142 2.87 12.54 16.31; C143 6.19 12.62 18.34; C144 4.67 12.55 18.38; C145 4.13 12.84 19.77; N146 4.17 11.25 17.82; C147 4.53 10.05 18.65; C148 3.36 9.53 19.48; C149 5.09 8.96 17.76; H150 6.65 11.94 19.07; H151 6.56 12.35 17.35; H152 6.52 13.63 18.60; H153 4.29 13.31 17.68; H154 4.51 12.13 20.50; H155 3.04 12.83 19.80; H156 4.46 13.84 20.07; H157 5.31 10.36 19.35; H158 2.57 9.11 18.84; H159 2.91 10.30 20.11; H160 3.72 8.73 20.12; H161 5.99 9.29 17.23; H162 5.36 8.08 18.36; H163 4.37 8.64 17.00"}, "notes_on_the_results": {"doubts": ["Another proposed path, which might be lower, came to nothing in DFT. It reacted in another way first.", "One of the potential's lowest adsorbed complexes reacted as DFT relaxed it, by this step or another, so there may be a way with no barrier, or a deeper well before the saddle.", "At saddle 1 none of the step's own bonds is clearly forming or breaking: each is either well beyond a bond's length or little changed by the unstable mode, in which H138 moves most. So it's either a very loose saddle or that of another motion on the way, such as a group's turning. Values that rest on it are this path's, and a better path may lie lower.", "This path's product lies 0.9 eV above the lowest that was found in r²SCAN+rVV10, so the rise to it is this path's alone, and the step's may be far lower."]}, "run_times": ["search for the step's paths with the learned potential PET-MAD and D3(BJ), 2 runs (163 atoms): 14,921 to 23,116 s each on 16 vCPUs (AMD EPYC).", "first guesses at the step's saddles with the learned potential PET-MAD and D3(BJ), 2 runs (163 atoms): 671 to 744 s each on 16 vCPUs (AMD EPYC).", "searches for saddles and their ends with a learned potential, and not DFT, 6 runs (163 atoms): 14 to 700 s each on one shared H100.", "turning groups about their bonds, with no energies, 2 runs: 3 to 4 s each on 4 vCPUs (AMD EPYC).", "relaxations with a learned potential, and not DFT, 3 runs (141 to 163 atoms): 20 to 57 s each on one shared H100.", "checks of the proposed structures with the learned potential PET-MAD and D3(BJ), 3 runs (163 atoms): 106 to 1,699 s each on 8 vCPUs (AMD EPYC, Intel Xeon).", "r²SCAN+rVV10 relaxation in our DFT code, with the learned potential PET-MAD choosing the steps, 15 runs (138 to 163 atoms): 56 to 372 s each on 16 vCPUs (AMD EPYC, Intel Xeon).", "r²SCAN+rVV10 single point in our DFT code, with a search for lower electronic states, 25 runs (138 to 163 atoms): 74 to 313 s each on 16 vCPUs (AMD EPYC, AMD EPYC 9755, Intel Xeon, Intel Xeon 6975P-C, Intel Xeon Platinum 8259CL).", "r²SCAN+rVV10 relaxation of a molecule in our DFT code, with the learned potential PET-MAD choosing the steps, 4 runs (22 to 25 atoms): 29 to 54 s each on 8 vCPUs (AMD EPYC).", "r²SCAN+rVV10 single point of a molecule in our DFT code, with a search for lower electronic states, 4 runs (22 to 25 atoms): 31 to 52 s each on 8 vCPUs (AMD EPYC, AMD EPYC 9755).", "r²SCAN+rVV10 search for saddles and their ends in our DFT code, with the learned potential PET-MAD choosing the steps, 6 runs (163 atoms): 639 to 11,976 s each on 16 vCPUs (AMD EPYC, Intel Xeon).", "search for the lowest product with the learned potential PET-MAD and D3(BJ) (163 atoms): 781 s on 16 vCPUs (AMD EPYC).", "relaxations with the learned potential PET-MAD and D3(BJ) (141 atoms): 238 s on 16 vCPUs (AMD EPYC).", "rev-vdW-DF2 single point in our DFT code, with a search for lower electronic states, 2 runs (138 to 141 atoms): 68 to 131 s each on 16 vCPUs (AMD EPYC, Intel Xeon).", "RPBE single point in our DFT code, with a search for lower electronic states, 2 runs (138 to 141 atoms): 53 to 282 s each on 16 vCPUs (AMD EPYC, Intel Xeon).", "HSE06-D3(BJ) single point in our DFT code, with a search for lower electronic states (141 atoms): 21 s on one H100.", "ωB97M-V single point in our DFT code, with a search for lower electronic states (141 atoms): 40 s on one H100.", "rev-vdW-DF2 single point of a molecule in our DFT code, with a search for lower electronic states, 2 runs (22 to 25 atoms): 30 to 36 s each on 8 vCPUs (AMD EPYC).", "RPBE single point of a molecule in our DFT code, with a search for lower electronic states, 2 runs (22 to 25 atoms): 18 to 23 s each on 8 vCPUs (AMD EPYC).", "HSE06-D3(BJ) single point of a molecule in our DFT code, with a search for lower electronic states, 2 runs (22 to 25 atoms): 13 s each on one H200.", "ωB97M-V single point of a molecule in our DFT code, with a search for lower electronic states, 2 runs (22 to 25 atoms): 14 to 18 s each on one H200.", "HSE06-D3(BJ) single point in our DFT code, with a search for lower electronic states (138 atoms): 20 s on one H200.", "ωB97M-V single point in our DFT code, with a search for lower electronic states (138 atoms): 40 s on one H200.", "rev-vdW-DF2 single points on 6 structures in our DFT code, with a search for lower electronic states, 2 runs (163 atoms): 394 to 772 s each on 16 vCPUs (AMD EPYC, AMD EPYC 9755).", "RPBE single points on 6 structures in our DFT code, with a search for lower electronic states, 2 runs (163 atoms): 480 to 719 s each on 16 vCPUs (Intel Xeon).", "HSE06-D3(BJ) single points on 6 structures in our DFT code, with a search for lower electronic states, 2 runs (163 atoms): 138 to 141 s each on one H100.", "ωB97M-V single points on 6 structures in our DFT code, with a search for lower electronic states, 2 runs (163 atoms): 246 to 290 s each on one H100.", "r²SCAN+rVV10 force constants by finite differences in our DFT code, 12 runs (138 to 163 atoms): 649 to 3,690 s each on 16 vCPUs (AMD EPYC, AMD EPYC 9755, Intel Xeon).", "r²SCAN+rVV10 force constants by finite differences in our DFT code, 2 runs (22 to 25 atoms): 236 to 403 s each on 8 vCPUs (AMD EPYC)."]}